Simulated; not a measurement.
{"formula": "NaGdRe4O16·4H2O", "space_group": "P-4n2", "property": "magnetocrystalline anisotropy and orbital moments", "method": {"name": "r²SCAN with spin–orbit coupling, in the projected form, by second variation, and then self-consistently, without the spins' canting", "program": "dft", "known_error": "On insulators of Gd and Eu in our tests, the results that passed our checks missed the measured anisotropy by up to 0.4 meV for each such atom. r²SCAN has no unique form for spins that can tilt. On 60 random magnets with small cells, in the DFT code but with older PAW data and coarser k-meshes, the spin–orbit part in its multicollinear form, which we trust less, differed from the projected form's by a median of 21%, and had the other sign for 6."}, "notes": ["These values belong to the calculated collinear order, which may well not be the real one, and another order would have others.", "A half-filled f shell has next to no orbital moment, so its own anisotropy is small. In our tests on gadolinium and on compounds of it and of europium, the results that passed our checks missed the measured anisotropy by up to 0.4 meV for each such atom in insulators, in r²SCAN, and by up to 1.8 in metals, in PBEsol.", "The anisotropy is for 0 K, and includes the dipolar energy. We haven't tested the orbital moments against measurements.", "The remaining notes are on the crystal's structure and ground state.", "The gap in r²SCAN is typically 20 to 30% too narrow, by our tests.", "r²SCAN can choose the wrong magnetic order, or give one to a crystal that really has none."], "caution": "Some of these results are doubtful; see the notes after them.", "structure": {"cell": {"a": 12.476, "c": 5.731}, "sites": [["Na", "2a", 0, 0, 0], ["Gd", "2c", 0, 0.5, 0.25], ["Re", "8i", 0.0918, 0.2098, 0.4445], ["O", "8i", 0.0225, 0.141, 0.6562], ["O", "8i", 0.0511, 0.1699, 0.1696], ["O", "8i", 0.0591, 0.6463, 1.014], ["O", "8i", 0.0631, 0.3463, 0.4656], ["O", "8i", 0.1913, 0.7726, 0.5168], ["H", "8i", 0.0225, 0.7151, 0.0175], ["H", "8i", 0.1352, 0.6618, -0.0074]], "relaxed_in": "r²SCAN", "starting_structure": "a measured one from the Crystallography Open Database"}, "values": {"anisotropy_constant_MJ_per_m3": -0.0014, "anisotropy_energy_meV_per_magnetic_atom": -0.004, "easy_plane_at_right_angles_to": "c", "direction_is_clear_of_the_known_error": false, "spin_magnetisation_T": 0.18, "orbital_moments_μB": {"spins along c": {"Gd": 0.013}, "spins along a": {"Gd": 0.013}}}, "ground_state": {"method": "r²SCAN", "program": "dft", "energy_above_hull_meV_per_atom": 4, "magnetic_order": "ferromagnetic", "kind_of_order_is_decided_in_this_method": false}, "notes_on_the_results": {"notes": ["Spin–orbit coupling is added to the collinear state by second variation, and then self-consistently. In r²SCAN the spin moments within atomic spheres are Gd 6.90 μB. Without spin–orbit coupling, and on a rough k-mesh, the gap is about 4.7 eV. With the coupling, the narrowest in the self-consistent runs is 4.62 eV.", "The spins come out lying in the plane at right angles to c. Along c they cost 0.0040 meV per magnetic atom more, so K = −0.0014 MJ/m³. K is less than semilocal functionals can miss by for half-filled f shells, so which direction is easier isn't settled.", "In meV per magnetic atom, the energy along a less that along c is made of −0.0359 from spin–orbit coupling in second variation, +0.0008 from making it self-consistent and +0.0311 from the dipolar fields between the atoms (without a sample's shape). Half the change in each element's spin–orbit energy is Na +0.0000, Gd −0.0068, Re −0.0291, O −0.0043, H +0.0000. That splits what two elements cause together equally between them, and would add up to the first part if second order were exact.", "Orbital moments are means over a site's atoms, projected on orthogonalised (Löwdin) atomic orbitals, in second variation, and positive where parallel to the atom's spin.", "The anisotropy field 2|K|/M would be 0.0197 T, but no field, magnetic hardness or energy product is given as a value, since K's sign isn't settled.", "The dipolar part is summed over the spin density of the run without spin–orbit coupling. It leaves out each atom's field on itself, taking an atom to be all the points that lie nearest to it. With touching spheres as the atoms, it would be +0.0315 meV per magnetic atom, in place of +0.0311.", "In its projected form, r²SCAN sees the spin density only along the direction that is being tested, so a tilt of the spins away from that direction has no exchange field. Symmetry lets the spins cant when they lie along some of these directions. The projected form leaves out the energy of that canting, which can exceed the whole anisotropy, and reverse its sign. Second variation in the multicollinear form, which includes canting but can also give an ion a false anisotropy, above all one of spin ½, would make the whole energy along a less that along c −0.0105 meV per magnetic atom, in place of −0.0040.", "The finest k-mesh has 96 points, with a smearing of 0.05 eV. The directions are compared by their free energies at that smearing. The PAW data and the cutoff, of 594 eV, are the defaults of the DFT code.", "The remaining notes are on the crystal's structure and ground state.", "The crystal's relaxation moved far from the starting structure.", "The magnetic order is undecided, since the lowest states are too close to rank with confidence."]}, "run_times": {"this_property": ["r²SCAN single point (68 atoms, 12 k-points, spin-polarised): 59 s on 16 vCPUs (Intel Xeon).", "NumPy and SciPy, dipolar sum over the spin density: 2.3 min on 16 vCPUs (Intel Xeon).", "r²SCAN single point with force-theorem magnetic anisotropy, continued from the converged state, 2 runs (68 atoms, 12 k-points, spin-polarised): 2.8 min and 6.5 min (96-point k-mesh for the non-self-consistent bands) on 16 vCPUs (Intel Xeon).", "r²SCAN+SOC single point, 2 runs (68 atoms, 96 k-points, non-collinear): 10 to 18 min each on 16 vCPUs (Intel Xeon).", "r²SCAN single point with force-theorem magnetic anisotropy (68 atoms, 12 k-points, 96-point k-mesh for the non-self-consistent bands, spin-polarised): 6.9 min on 16 vCPUs (Intel Xeon).", "Together these used 13 vCPU-hours."]}}